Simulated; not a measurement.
{"formula": "Cs4Au2Te", "space_group": "I-42d", "property": "Mössbauer parameters", "of": {"nucleus": "197Au"}, "method": {"name": "r²SCAN", "program": "dft", "known_error": "Those of linear gold(I) were 11 to 38% too small, and those of square-planar gold(III) up to 1.9 mm/s off, most of all where the measured one is near zero."}, "notes": ["Spin–orbit coupling is left out, which can move the gradients at and beside Au and Te. In our tests it moved some heavy elements' by next to nothing, and Bi's in Bi₂Se₃ by over half.", "Where the asymmetry is near 1, the signs and Vzz's axis say little.", "The line was fitted to shifts from −1.47 to +2.45 mm/s, so one outside that range may be further off.", "The remaining notes are on the crystal's structure and ground state.", "In an intermetallic compound, boride, carbide or silicide of a transition metal, the gap in r²SCAN can be too wide as well as too narrow.", "With spin–orbit coupling a gap in r²SCAN is usually too narrow, so it needn't be nearer the real one than the gap without."], "values": {"sites": {"Au": {"isomer_shift_mm_per_s": null, "quadrupole_splitting_mm_per_s": 0.21, "Vzz_1e21_V_per_m2": 1.78, "asymmetry": 0.88, "Vzz_axis": "at 46° to its shortest bond (to Cs)"}}}, "structure": {"cell": {"a": 10.996, "c": 11.013}, "sites": [["Cs", "16e", 0.0755, 0.1728, 0.2985], ["Au", "8d", 0.3788, 0.25, 0.125], ["Te", "4a", 0, 0, 0]], "relaxed_in": "r²SCAN", "starting_structure": "a calculated one from the Alexandria database"}, "ground_state": {"method": "r²SCAN", "program": "dft", "energy_above_hull_meV_per_atom": 26, "magnetic_order": "none"}, "notes_on_the_results": {"notes": ["The parameters are for atoms at rest. Velocities are for the γ ray of 77.3 keV. The splitting has the sign of eQVzz, for the ground level's tabulated quadrupole moment Q of +547 mb (Stone, IAEA, INDC(NDS)-0833, 2021).", "At Au the isomer shift comes out as +8.26 mm/s.", "By Löwdin's projections in the DFT code, Au's d orbitals hold 9.85 electrons, and dxy + dx²−y² − (dxz + dyz)/2 − dz² is 0.00, with z along the axis of Vzz. These counts move charge from anions to cations, so they compare only between sites with like neighbours, and to about 0.03 electron. A positive imbalance makes Vzz more positive, but uneven p orbitals, which aren't counted, often outweigh it.", "The isomer shift is against a source in Pt, from the density at the nucleus by a straight line that is fitted to the measured shifts of 12 sites. It misses those by nearly a fifth of their range, so the shift isn't given as a value."]}, "run_times": {"this_property": ["r²SCAN single point with electric field gradients (14 atoms, 4×4×4 k-mesh): 27 s on 4 vCPUs (Intel Xeon).", "r²SCAN single point (14 atoms, 4×4×4 k-mesh): 65 s on 4 vCPUs (Intel Xeon).", "Together these used 6.1 vCPU-minutes."]}}